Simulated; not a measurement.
{"formula": "NaLi3Pa4O12", "space_group": "Im-3", "property": "orbital make-up of the electronic states", "method": {"name": "r²SCAN, with Löwdin's projections of the states", "program": "our DFT code", "known_error": "In our tests on 61 crystals, our DFT code and VASP agreed within 0.05 eV on a centre and 1 point on a share nine times in ten, but another choice of orbitals often changes a share by 10 to 60% of itself, and typically moves a centre by 0.1 eV, or by 0.3 for an early metal's d and 0.7 for a metal's p."}, "notes": ["Our DFT code projects the states on free atoms' orbitals, made orthogonal by Löwdin's method, and our own script averages over energy, so counts and shares are approximate.", "A shell's centre is the mean energy of the middle 80% of its filled states, over all its element's atoms, and its marks are the means around their 10% and 90% points. Its count includes its share of the bonds, so a formally empty shell has one too.", "What a shell has below the lowest energy that is counted, as in the 2s bands of N, O and F, is left out, so its count can be short.", "Energies are from the valence-band top, and states are counted down to −12 eV. A shell may have gaps between its marks, so its centre is a mean and needn't be a level. Weight in a distant band can pull a mark far out, and the centre too.", "In reality the 5f states of Pa are much changed by spin–orbit coupling and by correlation, which are left out, so their figures are only a rough guide.", "The shares of the highest filled and the lowest empty state are means over any states that are degenerate with them. Those within 0.3 eV can differ, since a flatter band nearby can outweigh that state.", "The rest of the states lies in shells that aren't named, such as most elements' outer s, or in no orbital, as between the atoms. Most metals' empty p shells aren't projected on, so their neighbours' counts and shares take in part of that weight.", "The d shell of Pa is wide enough to take in part of the neighbours' states, so its weight in the filled states can be too high.", "The remaining notes are on the crystal's structure and ground state.", "Few compounds of Pa have been made, so a missing competing phase is likelier than usual.", "Where empty 5f levels set the gap, that in r²SCAN can be far narrower than a hybrid functional's, and we haven't tested it against measurement.", "With spin–orbit coupling a gap in r²SCAN is usually too narrow, so it needn't be nearer the real one than the gap without."], "values": {"filled_shells": {"Pa 6d": {"electrons_per_atom": 1.6, "centre_eV": -2.76, "lower_mark_eV": -3.6, "upper_mark_eV": -1.2}, "Pa 5f": {"electrons_per_atom": 1.5, "centre_eV": -1.45, "lower_mark_eV": -2.7, "upper_mark_eV": -0.3}, "O 2p": {"electrons_per_atom": 4.7, "centre_eV": -1.72, "lower_mark_eV": -3.3, "upper_mark_eV": -0.3}}, "shares_within_0.3_eV_of_the_valence_band_top_percent": {"O 2p": 81, "Pa 5f": 8, "Pa 6d": 2, "the rest": 8}, "shares_within_0.3_eV_of_the_conduction_band_bottom_percent": {"Pa 5f": 99, "the rest": 1}, "shares_of_the_highest_filled_state_percent": {"O 2p": 76, "Pa 5f": 15, "the rest": 10}, "shares_of_the_lowest_empty_state_percent": {"Pa 5f": 98, "the rest": 1}}, "structure": {"cell": {"a": 8.164}, "sites": [["Na", "2a", 0, 0, 0], ["Li", "6b", 0, 0.5, 0.5], ["Pa", "8c", 0.25, 0.25, 0.25], ["O", "24g", 0, 0.1761, 0.307]], "relaxed_in": "r²SCAN", "starting_structure": "a calculated one from the Alexandria database"}, "ground_state": {"method": "r²SCAN", "program": "our DFT code", "energy_above_hull_meV_per_atom": 79, "magnetic_order": "none"}, "run_times": {"this_property": ["Our DFT code, r²SCAN single point with density of states (20 atoms, 5×5×5 k-mesh, 10×10×10 k-mesh for the density of states): 33 s on 16 vCPUs (Intel Xeon)."]}}